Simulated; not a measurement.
{"formula": "Rb3Lu(AsO4)2", "space_group": "P-3m1", "property": "relaxed structure and formation energy", "method": {"name": "r²SCAN", "program": "dft", "known_error": "On oxides and halides in our tests, it missed measured formation enthalpies by 0.07 eV per atom and volumes by 1% on average. Its competing phases and elements may have used any of our builds. Put on one zero, their energies agreed within 0.13 meV per atom in nine of ten, but about one magnetic run in fifty ended in another state."}, "notes": ["The hull is built from a list of measured and predicted phases of these elements, in the same method. Most of those were relaxed by a learned potential and then loosely by DFT, which in a few left the potential's cell as it was.", "A label such as Rb1 counts that element's sites, in the structure's order.", "The formation energy is relative to bcc Rb, hcp Lu (ferromagnetic in r²SCAN, unlike the real metal; the moments lower that metal by about 25 meV per Lu atom), black As (not its usual form) and O₂ molecules.", "The gap in r²SCAN is typically 20 to 30% too narrow, by our tests."], "structure": {"cell": {"a": 5.866, "c": 7.97}, "sites": [["Rb", "1a", 0, 0, 0], ["Rb", "2d", "1/3", "2/3", 0.2805], ["Lu", "1b", 0, 0, 0.5], ["As", "2d", "1/3", "2/3", 0.7359], ["O", "2d", "1/3", "2/3", 0.943], ["O", "6i", 0.1767, 0.8233, 0.6596]], "relaxed_in": "r²SCAN", "before_relaxation": {"source": "a calculated one, made by putting other elements into a structure from the Materials Project or the Crystallography Open Database and relaxing it with the learned potential PET-OMat", "space_group": "P-3m1", "cell": {"a": 5.901, "c": 8.295}, "sites": [["Rb", "1a", 0, 0, 0], ["Rb", "2d", "1/3", "2/3", 0.2614], ["Lu", "1b", 0, 0, 0.5], ["As", "2d", "1/3", "2/3", 0.7275], ["O", "2d", "1/3", "2/3", 0.9311], ["O", "6i", 0.1741, 0.8259, 0.6558]]}}, "values": {"formation_energy_eV_per_atom": -2.197, "energy_above_hull_meV_per_atom": 7, "cohesive_energy_eV_per_atom": 4.7, "band_gap_eV": 4.5, "gap_is_direct": false, "least_direct_gap_eV": 4.7, "density_g_per_cm3": 4.96, "volume_Å3_per_atom": 16.96, "magnetic_order": "none", "dimensions_of_bonding": 3, "is_polar": false, "nearest_neighbours_Å": {"As–O": 1.65, "Lu–O": 2.2, "Rb–O": 2.69}, "neighbours": {"Rb1": "12 O (6 at 3.25 and 6 at 3.42 Å)", "Rb2": "7 O (1 at 2.69 and 6 at 2.97 Å) [3 more O at 3.41 Å]", "Lu": "6 O at 2.20 Å [LuO₆ octahedron]", "As": "4 O (1 at 1.65 and 3 at 1.70 Å) [AsO₄ tetrahedron]", "O1": "1 As at 1.65 Å and 4 Rb (1 at 2.69 and 3 at 3.42 Å)", "O2": "1 As at 1.70 Å, 1 Lu at 2.20 Å and 3 Rb (2 at 2.97 and 1 at 3.25 Å)"}, "shortest_distances_of_other_pairs_Å": {"Rb–Lu": 3.81}, "lowest_mixture_of_other_formulas": [{"formula": "Rb3AsO4", "space_group": "Pnma", "share_of_atoms": 0.571, "formation_energy_eV_per_atom": -1.857, "structure_is_by_analogy": true}, {"formula": "LuAsO4", "space_group": "I4_1/amd", "share_of_atoms": 0.429, "formation_energy_eV_per_atom": -2.58, "structure_is_from": "the Materials Project"}], "energy_above_that_mixture_meV_per_atom": -30}, "notes_on_the_results": {"notes": ["DFT reaches this structure both by itself and after a learned potential has taken the relaxation's first steps. No distortion of lower symmetry was looked for, except any that an order of spins or orbitals brings, so the crystal may be unstable against one.", "Through its 6 O, Lu shares corners with 6 As. Through its 4 O, As shares corners with 3 Lu. That count leaves out Rb.", "The crystal lies 7 meV per atom above another structure of this formula, one built by analogy with a form of K₃LaAs₂O₈, in space group P2_1/m. That structure has a formation energy of −2.204 eV per atom and 16.9 Å³ per atom, and is listed with 28 atoms in its primitive cell. On its own mesh of k-points, that structure's gap is 4.6 eV in r²SCAN.", "No moments survive from a start with parallel spins.", "The band gap is indirect, from K to Γ. The least direct gap lies at Γ."]}, "run_times": {"relaxation_and_ground_state": ["The learned potential PET-MAD, first guess at the structure, which DFT may not use (14 atoms): 15 s on 4 vCPUs (AMD EPYC).", "r²SCAN single point, 3 runs (14 atoms): from 12 s (36 k-points, spin-polarised) to 16 s (240 k-points) on 4 vCPUs (Intel Xeon), summing to 41 s.", "r²SCAN relaxation, 2 runs (14 atoms): 13 s (48 k-points, 5 steps) and 13 s (36 k-points, 6 steps) on 4 vCPUs (Intel Xeon).", "r²SCAN single point with band energies, 2 runs (14 atoms, 48 k-points): 5 s (bands at 7 k-points) and 9 s (bands at 39 k-points) on 4 vCPUs (AMD EPYC).", "Together these used 6.4 vCPU-minutes."]}}